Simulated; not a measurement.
{"step": "Al(C2H5)(EtCp)* → Al(EtCp)* + C2H5*", "abbreviations": {"EtCp": "ethylcyclopentadienyl, C7H9"}, "face": "RuAl(110)", "about": "Part of a network of reactions for the thermal atomic layer deposition of RuAl on itself. The slab was cut from the crystal at rev-vdW-DF2's lattice (a = 2.993 Å), and is 6.3 Å thick, with its lowest 50% of atoms held and Al and Ru outermost. In rev-vdW-DF2 its surface energy is 42% above that of the lowest face that was tried, (100), at chemical potentials midway between those of the film's equilibria with its two neighbouring solids. In rev-vdW-DF2's tests of this slab with Cl, CO and an adatom, a finer k-mesh than the energies' moved an energy of adsorption by up to 0.007 eV (0.4%), a wider cell (where the site was the same) by 0.01 eV (0.6%), and more held layers by 0.05 eV (2.7%), where the percentages are of those energies' mean size. The clean slab has no moment in rev-vdW-DF2, but r²SCAN+rVV10 has a magnetic state that is 1 meV an atom lower, which isn't used.", "method": "Plane-wave PAW DFT in our DFT code. rev-vdW-DF2 made the structures and vibrations, from starts that learned potentials proposed, and r²SCAN+rVV10, optB88-vdW and RPBE are single points on those structures. optB88-vdW is close kin to rev-vdW-DF2, so their agreement shows little, and RPBE has no dispersion, so it binds large fragments too weakly. A star marks what is adsorbed. Each fragment is alone in its cell on a clean face, where a film that grows is crowded and rough. Energies are electronic, with no zero-point energy unless they say so. The slab is Al56Ru56, with its lowest 56 atoms held, in a cell of 1.77 nm² by 25 Å, with a dipole correction. Its k-mesh is 2×2 shifted for structures and 3×3 shifted for energies, which are extrapolated from a Gaussian smearing of 0.2 eV. Each energy had a search for lower electronic states. rev-vdW-DF2's also tested for a magnet, and the other methods have spin only where it found one. Wavenumbers are with the slab held still, so by the reduced mass the stretch of a bond to one of its atoms is too low, by up to about half where that atom is much the lighter. Reactants and products are each at their lowest found, and apart, from runs that aren't among those timed here. Atoms count as bonded within 1.22 times the sum of their covalent radii plus 0.1 Å, and hollows of different stacking aren't told apart.", "search": "The learned potential PET-MAD began 18 scans and 40 guesses with the bonds half made, and refined the lowest, which it also tried at 24 other places. Another learned potential climbed from 32 copies of the lowest tops. A second search began from a low pose of Al(C2H5)(EtCp)* that DFT had relaxed. DFT tried 5 of the lowest paths, and a lower one may exist. Moves between sites and conformers are taken to be faster than the step. One calculator jumped between all these structures, which is the likely cause of any warning on its trajectory's energy.", "known_errors": ["Against 15 barriers of small molecules on Ru, Rh, Ir and NiAl, derived from measurements (three are those of functionals that match molecular beams, one of them RPBE), the mean absolute error was 0.41 eV (46% of the mean size) in rev-vdW-DF2, 0.50 (55%) in r²SCAN+rVV10, 0.35 (39%) in optB88-vdW and 0.16 (18%) in RPBE. On average rev-vdW-DF2 put the 7 from the gas 0.56 eV (77%) too low, the 5 splittings on the surface 0.29 eV (31%) too low and the 3 recombinations 0.28 eV (22%) too high. In rev-vdW-DF2, 29 differences between them of over 0.2 eV (0.87 on average) were 58% off, and 86% had the right sign. So rev-vdW-DF2 missed our pass mark (0.2 eV and 25%, with differences under 50% off and 85% right in sign). RPBE met it. Trends between faces are barely tested. No measured case had a halogen, a precursor or a large ligand, or was on Mo or a silicide.", "In all 26 whole reactions that were checked against tabulated enthalpies (of metal halides, carbonyls and RuO₄), all four methods put the way from the gaseous precursor to the film too far uphill, by a mean 1.6 to 1.9 eV a molecule (47% to 57% of the mean size). Their spread doesn't show this error, and how it's shared among the steps is unknown.", "A random 162 steps were searched again on PET-MAD alone, about three times as hard and from another seed. In rev-vdW-DF2 its top was over 0.1 eV lower (about 14% of a typical barrier) in 24, and that much higher in 11. Only 10 of the lower ones were converged saddles that lead to the products, and those were at most 0.5 eV lower.", "As a test of the program alone, VASP made r²SCAN+rVV10 single points on the same structures for 1099 steps of smaller fragments without spin. Its barriers differed from our DFT code's by a mean 0.004 eV (0.6% of their mean size), and by at most 0.03."], "outcome": "The top is a saddle that was converged on DFT's forces, with a negative curvature along its mode. DFT relaxations from its two sides gave the structures before and after it. Those could stop at 0.05 eV/Å, so either may be a shelf and no true minimum.", "top_above_the_reactants_eV": {"rev-vdW-DF2": 0.52, "r²SCAN+rVV10": 0.57, "optB88-vdW": 0.57, "RPBE": 0.83, "range": "0.31 eV, 50% of their mean size (0.05 eV without RPBE)"}, "reaction_energy_eV": {"rev-vdW-DF2": 0.02, "r²SCAN+rVV10": -0.2, "optB88-vdW": 0.04, "RPBE": -0.27, "range": "0.31 eV, 234% of their mean size (0.24 eV without RPBE)", "signs": "differ"}, "rates": {"about": "By transition-state theory, at kT/h over the highest in free energy of the top and the two sides, with no tunnelling, diffusion or count of equivalent paths. Where two fragments meet, a constant is per site, and is to be multiplied by both coverages. The adsorbate's atoms vibrate harmonically on a rigid slab, with imaginary modes and those under 50 cm⁻¹ raised to that, which understates the entropy of what is loosely bound.", "°C": [200, 300, 400], "forward": {"rev-vdW-DF2_zero_point_change_to_the_top_eV": -0.04, "rev-vdW-DF2_prefactor_over_the_top_at_300_°C_per_s": "7.3e+11", "log10_rate_constant_per_s": {"rev-vdW-DF2": [6.8, 7.7, 8.3], "r²SCAN+rVV10": [6.3, 7.2, 7.9], "optB88-vdW": [6.3, 7.2, 7.9], "RPBE": [3.5, 5.0, 6.0], "range": [3.3, 2.7, 2.3], "range_without_RPBE": [0.5, 0.5, 0.4]}}, "backward": {"rev-vdW-DF2_zero_point_change_to_the_top_eV": -0.05, "rev-vdW-DF2_prefactor_over_the_top_at_300_°C_per_s": "5.0e+11", "log10_rate_constant_per_s": {"rev-vdW-DF2": [6.9, 7.7, 8.3], "r²SCAN+rVV10": [4.0, 5.4, 6.3], "optB88-vdW": [6.5, 7.4, 8.1], "RPBE": [0.5, 2.5, 3.9], "range": [6.4, 5.2, 4.4], "range_without_RPBE": [2.9, 2.3, 2.0]}}}, "in_rev-vdW-DF2": {"apart": {"Al(C2H5)(EtCp)*": "Al to 2 Al and 2 Ru; C to 1 Ru (×4); C to 1 Al", "Al(EtCp)*": "Al to 2 Al and 2 Ru", "C2H5*": "C to 1 Al and 2 Ru; H to 1 Ru (×2); C to 1 Ru"}, "along_the_path": {"before": {"eV_against_the_top_on_the_structures_mesh": -0.31, "parting_Al1–C2_Å": 2.0, "bonded": "Al to 1 Al and 2 Ru; H to 1 Ru; C to 1 Ru (×4); C to 1 Al"}, "top": {"eV_against_the_top_on_the_structures_mesh": 0.0, "parting_Al1–C2_Å": 2.49, "bonded": "Al to 1 Al and 2 Ru; C to 1 Ru (×5)"}, "after": {"eV_against_the_top_on_the_structures_mesh": -0.13, "parting_Al1–C2_Å": 3.07, "bonded": "Al to 1 Al and 2 Ru; C to 2 Ru; H to 1 Ru; C to 1 Ru (×4)"}}, "at_the_top": {"bonds_to_the_slab_Å": {"Al1–Ru(s)": [2.44, 2.45], "Al1–Al(s)": [2.56], "C2–Ru(s)": [2.24], "C16–Ru(s)": [2.22], "C17–Ru(s)": [2.24], "C19–Ru(s)": [2.3], "C23–Ru(s)": [2.29]}, "own_bonds_Å": {"Al1–C2": 2.49, "C2–C5": 1.54, "C9–C13": 1.52, "C13–C16": 1.52, "C16–C17": 1.5, "C17–C19": 1.43, "Al1–C21": 2.06, "C19–C21": 1.53, "C16–C23": 1.45, "C21–C23": 1.53}, "bader_charge_e": 0.15, "bader_charges_e": {"Al1": 1.63, "C2": -0.32, "C5": 0.01, "C9": 0.01, "C13": 0.06, "C16": -0.12, "C17": -0.16, "C19": -0.14, "C21": -0.6, "C23": -0.16}, "work_function_eV": {"clean": 4.91, "with_it": 4.18}, "d_band_centre_of_the_bonded_atoms_when_clean_eV": -0.83, "largest_move_of_a_slab_atom_Å": 0.21, "wavenumbers_cm-1": "91i 53 84 101 132 147 148 188 205 216 235 243 249 280 289 307 326 379 381 433 543 557 574 647 728 743 770 808 850 876 883 908 938 946 951 954 992 1007 1033 1043 1102 1142 1150 1178 1195 1231 1248 1293 1299 1311 1341 1358 1360 1361 1400 1405 1420 1432 2608 2613 2811 2828 2865 2917 2922 2946 2971 2979 3020 3038 3049 3067", "structure_Å": "Al1 0.00 0.00 1.83; C2 2.26 0.98 2.21; H3 1.63 1.74 2.70; H4 3.23 1.53 2.08; C5 2.55 -0.15 3.22; H6 1.64 -0.72 3.52; H7 3.24 -0.90 2.81; H8 2.98 0.25 4.16; C9 -4.80 4.75 2.97; H10 -4.04 5.53 3.06; H11 -5.32 4.89 1.97; H12 -5.58 4.93 3.72; C13 -4.24 3.34 3.10; H14 -5.04 2.59 2.96; H15 -3.89 3.23 4.15; C16 -3.05 2.95 2.23; C17 -1.83 3.81 2.20; H18 -1.86 4.83 2.61; C19 -0.66 2.99 2.29; H20 0.26 3.39 2.74; C21 -1.09 1.56 2.62; H22 -1.04 1.46 3.73; C23 -2.58 1.58 2.25; H24 -3.21 0.81 2.70; Al(s) -0.89 1.32 -0.18; Ru(s) -0.89 -1.37 0.00; Ru(s) 1.68 0.45 0.11; Ru(s) -3.32 2.16 0.17; Ru(s) -0.87 3.85 0.17"}}, "notes": ["Whatever has over nine atoms other than H is in a wider cell than the rest. Each energy is taken against its own cell's clean slab."], "doubts": ["Some of these results are doubtful; see the notes after them."], "notes_on_the_results": {"doubts": ["Al(C2H5)(EtCp)* has a ring that lies on the slab, and holds its Al by only one carbon, so it's well on the way to splitting."]}, "run_times": ["a search for a fragment's poses with the learned potential PET-MAD (136 atoms): 2,208 s on 16 vCPUs (Intel Xeon).", "a search for a step's saddles with the learned potential PET-MAD, 2 runs (136 atoms): 2,206 to 2,589 s each on 16 vCPUs (Intel Xeon).", "rev-vdW-DF2 search for a saddle and its ends in our DFT code, with the learned potential PET-MAD choosing the steps, 3 runs (136 atoms): 785 to 1,142 s each on 16 vCPUs (AMD EPYC).", "rev-vdW-DF2 relaxation of a slab in our DFT code (112 atoms): 59 s on 16 vCPUs (Intel Xeon).", "rev-vdW-DF2 single point on a slab in our DFT code, with a search for lower electronic states, 3 runs (112 to 136 atoms): 43 to 1,091 s each on 16 vCPUs (AMD EPYC, Intel Xeon).", "r²SCAN+rVV10 single point on a slab in our DFT code, with a search for lower electronic states, 2 runs (112 to 136 atoms): 177 to 401 s each on 16 vCPUs (AMD EPYC, Intel Xeon).", "optB88-vdW single point on a slab in our DFT code, with a search for lower electronic states, 2 runs (112 to 136 atoms): 112 to 302 s each on 16 vCPUs (Intel Xeon).", "RPBE single point on a slab in our DFT code, with a search for lower electronic states, 2 runs (112 to 136 atoms): 69 to 266 s each on 16 vCPUs (AMD EPYC, Intel Xeon).", "searches for saddles and their ends with a learned potential, and not DFT (136 atoms): 41 s on one shared H100.", "rev-vdW-DF2 force constants of an adsorbate by finite differences in our DFT code, 4 runs (136 atoms): 863 to 1,589 s each on 16 vCPUs (AMD EPYC, Intel Xeon)."]}